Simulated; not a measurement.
{"formula": "Ca2CrO3(PO4)", "space_group": "Cm", "property": "magnetic ordering temperature, exchange couplings and magnons", "method": {"name": "r²SCAN+U (U = 1 eV on Cr) fit to collinear orders' energies, with a classical Monte Carlo", "program": "The DFT code and UppASD 6.0.2", "known_error": "On oxides and fluorides with a U it was mostly too low, and came within a quarter of the measured ordering temperature for 7 of 9 in our first test but only 1 of 11 in a second, where it gave 0.1 to 2 times the measured one, and it was far too high for a ferromagnetic iodide."}, "notes": ["These values belong to the calculated collinear order, which may well not be the real one, and another order would have others.", "The couplings are from the energies of collinear orders, with the relaxed crystal held. 10 runs were made, in cells of up to 22 atoms. The k-meshes have 60 to 75 points.", "The model leaves out anisotropy, which can hold a collinear order against a small gain.", "The Curie–Weiss temperature is much rougher than an ordering temperature, and can have the wrong sign where couplings compete.", "A coupling's neighbours are the number of such pairs that an atom of its first site has, on average.", "With the same couplings, quantum spins S would have mean-field and Curie–Weiss temperatures (S + 1)/S times as large as these classical ones.", "With a U the couplings and magnons may still be too strong. Classical spins order too low, which can hide that in the temperature.", "The remaining notes are on the crystal's structure and ground state.", "r²SCAN+U can choose the wrong magnetic order, or give one to a crystal that really has none."], "caution": "Some of these results are doubtful; see the notes after them.", "values": {"curie_temperature_K": null, "mean_field_temperature_K": null, "curie_weiss_temperature_K": -0.53, "model_keeps_the_order": false, "magnon_bandwidth_meV": null, "mean_spins_with_what_they_induce_μB": {"Cr": 1.0}, "chief_couplings": [{"pair": "Cr–Cr", "distance_Å": 4.79, "neighbours": 2, "J_meV": -0.11}, {"pair": "Cr–Cr", "distance_Å": 5.78, "neighbours": 4, "J_meV": 0.02}, {"pair": "Cr–Cr", "distance_Å": 7.06, "neighbours": 4, "J_meV": 0.02}, {"pair": "Cr–Cr", "distance_Å": 7.06, "neighbours": 2, "J_meV": -0.01}, {"pair": "Cr–Cr", "distance_Å": 7.72, "neighbours": 2, "J_meV": -0.01}]}, "structure": {"cell": {"a": 7.051, "b": 9.156, "c": 4.79, "beta": 101.15}, "sites": [["Ca", "4b", 0, 0.1958, 0], ["Cr", "2a", 0.2874, 0, 0.5829], ["P", "2a", 0.7276, 0, 0.4124], ["O", "2a", 0.1395, 0, 0.2708], ["O", "2a", 0.5249, 0, 0.5069], ["O", "2a", 0.8782, 0, 0.6884], ["O", "4b", 0.2375, 0.3616, 0.2355], ["O", "4b", 0.2663, 0.148, 0.7811]], "relaxed_in": "r²SCAN+U (U = 1 eV on Cr)", "starting_structure": "a calculated one from the Open Quantum Materials Database"}, "ground_state": {"method": "r²SCAN+U", "program": "dft", "energy_above_hull_meV_per_atom": 98, "magnetic_order": "ferromagnetic", "kind_of_order_is_decided_in_this_method": false}, "notes_on_the_results": {"notes": ["They are fitted to E = −Σ J e·e over pairs of unit vectors, so a positive J favours parallel spins. There are 5 couplings, out to 7.7 Å, which take in those of longer bonds. They have as many terms as there are energies, so nothing tests the fit. One of the orders lies 0.18 meV per spin below the calculated order.", "All of one atom's couplings add up to: Cr −0.14 meV.", "Cooled in UppASD, the model ends in a spiral with a period of about 8.8 Å, 0.19 meV per spin below this order. In that state the Cr–Cr pairs at 4.79 Å that are parallel in this order have a mean cosine of −0.96, and the Cr–Cr pairs at 7.06 Å that are parallel in this order have a mean cosine of −0.01.", "In a classical Monte Carlo (UppASD) the cooled state orders at 0.26 K, against 0.88 K in mean field. Since that state isn't the collinear order that was calculated, neither of its temperatures is given as a value.", "The remaining notes are on the crystal's structure and ground state.", "The magnetic order is undecided, since the lowest states are too close to rank with confidence.", "The gap depends on the order: in r²SCAN+U and on the same k-points, another state, with opposed spins and no net moment, has a gap that is 0.24 eV wider.", "In our tests on oxides of tetravalent or pentavalent Cr, so narrow a gap in r²SCAN with a U was typically a quarter of HSE06's. So it may be several times too narrow, though the only one that we could set against measurement was too wide."]}, "run_times": {"this_property": ["r²SCAN+U single point, 10 runs (22 atoms, spin-polarised): from 12 s to 26 s (both of those: 60 k-points) on 16 vCPUs, summing to 3.6 min.", "UppASD, classical Heisenberg Monte Carlo temperature scan with the model's ground state (1 spin and 7 couplings per cell, supercells of some thousands of spins): 54 s on 16 vCPUs (Intel Xeon).", "Together these used 71 vCPU-minutes."]}}